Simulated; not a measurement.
{"formula": "Ba2BiInTe5", "space_group": "Cmc2_1", "property": "orbital make-up of the electronic states", "method": {"name": "r²SCAN+rVV10, with Löwdin's projections of the states", "program": "our DFT code", "known_error": "In our tests on 61 crystals, our DFT code and VASP agreed within 0.05 eV on a centre and 1 point on a share nine times in ten, but another choice of orbitals often changes a share by 10 to 60% of itself, and typically moves a centre by 0.1 eV, or by 0.3 for an early metal's d and 0.7 for a metal's p."}, "notes": ["Our DFT code projects the states on free atoms' orbitals, made orthogonal by Löwdin's method, and our own script averages over energy, so counts and shares are approximate.", "A shell's centre is the mean energy of the middle 80% of its filled states, over all its element's atoms, and its marks are the means around their 10% and 90% points. Its count includes its share of the bonds, so a formally empty shell has one too.", "Energies are from the valence-band top, and states are counted down to −17 eV. A shell may have gaps between its marks, so its centre is a mean and needn't be a level. Weight in a distant band can pull a mark far out, and the centre too.", "The shares of the highest filled and the lowest empty state are means over any states that are degenerate with them. Those within 0.3 eV can differ, since a flatter band nearby can outweigh that state.", "The rest of the states lies in shells that aren't named, such as most elements' outer s, or in no orbital, as between the atoms. Most metals' empty p shells aren't projected on, so their neighbours' counts and shares take in part of that weight.", "The empty d shell of Ba is projected on for the shares, and not for the counts.", "The d shell of Ba is wide enough to take in part of the neighbours' states, so its weight in the filled states can be too high.", "These states are calculated without spin–orbit coupling, which would split Ba 5p, Bi 6p, In 5p and Te 5p, and could mix or swap the make-up of the band edges.", "The remaining notes are on the crystal's structure and ground state.", "The ground state's two gaps alone don't show whether spin–orbit coupling has inverted the bands.", "Without spin–orbit coupling, the gap in r²SCAN+rVV10 of a compound of Pb, Bi or Po can be far wider than the real one, as it is in PbTe and Bi₂Te₃.", "With spin–orbit coupling a gap in r²SCAN+rVV10 is usually too narrow, unless the bands are inverted, so it needn't be nearer the real one than the gap without."], "values": {"filled_shells": {"Ba 5p": {"electrons_per_atom": 6.0, "centre_eV": -12.9, "lower_mark_eV": -13.1, "upper_mark_eV": -12.4}, "Bi 6s": {"electrons_per_atom": 2.0, "centre_eV": -10.39, "lower_mark_eV": -12.1, "upper_mark_eV": -4.2}, "Bi 6p": {"electrons_per_atom": 2.5, "centre_eV": null, "lower_mark_eV": null, "upper_mark_eV": -1.5}, "In 5s": {"electrons_per_atom": 1.1, "centre_eV": -5.71, "lower_mark_eV": -10.7, "upper_mark_eV": -3.4}, "In 5p": {"electrons_per_atom": 1.8, "centre_eV": null, "lower_mark_eV": null, "upper_mark_eV": -1.1}, "Te 5s": {"electrons_per_atom": 1.8, "centre_eV": -10.1, "lower_mark_eV": -11.5, "upper_mark_eV": -7.8}, "Te 5p": {"electrons_per_atom": 4.8, "centre_eV": -1.57, "lower_mark_eV": -3.7, "upper_mark_eV": -0.5}}, "shares_within_0.3_eV_of_the_valence_band_top_percent": {"Te 5p": 86, "Ba 5d": 4, "Bi 6s": 3, "Bi 6p": 2, "In 5p": 2, "Te 5s": 1, "the rest": 2}, "shares_within_0.3_eV_of_the_conduction_band_bottom_percent": {"Te 5p": 34, "In 5s": 32, "In 5p": 8, "Te 5s": 8, "Bi 6p": 7, "Ba 5d": 5, "the rest": 5}, "shares_of_the_highest_filled_state_percent": {"Te 5p": 85, "Bi 6s": 7, "Ba 5d": 3, "In 5p": 2, "Bi 6p": 1, "Te 5s": 1, "the rest": 2}, "shares_of_the_lowest_empty_state_percent": {"In 5s": 36, "Te 5p": 32, "Te 5s": 10, "In 5p": 8, "Ba 5d": 5, "Bi 6p": 4, "the rest": 5}}, "structure": {"cell": {"a": 4.601, "b": 20.481, "c": 14.047}, "sites": [["Ba", "4a", 0, 0.1135, 0], ["Ba", "4a", 0, 0.1278, 0.3732], ["Bi", "4a", 0, 0.2149, 0.6637], ["In", "4a", 0, 0.4377, 0.2452], ["Te", "4a", 0, 0.0473, 0.6294], ["Te", "4a", 0, 0.2837, 0.0166], ["Te", "4a", 0, 0.3086, 0.323], ["Te", "4a", 0, 0.3583, 0.6846], ["Te", "4a", 0, 0.4962, 0.916]], "relaxed_in": "r²SCAN+rVV10", "starting_structure": "a calculated one from the Alexandria database"}, "ground_state": {"method": "r²SCAN+rVV10", "program": "our DFT code", "energy_above_hull_meV_per_atom": 0, "magnetic_order": "none"}, "notes_on_the_results": {"notes": ["Part of Bi 6p lies far down, among the s bands, which pull its lower mark down to −8.5 eV, and can pull its centre too, which comes out at −3.24 eV, so neither is given as a value.", "Part of In 5p lies far down, among the s bands, which pull its lower mark down to −10.7 eV, and can pull its centre too, which comes out at −4.30 eV, so neither is given as a value.", "The highest energy at which Ba 5p holds most of the states is −12.72 eV, and the next band begins 0.45 eV above that."]}, "run_times": {"this_property": ["Our DFT code, r²SCAN+rVV10 single point with density of states, 2 runs (18 atoms, 108 k-points, 676-point k-mesh for the density of states): 3.3 to 5.4 min each on 16 vCPUs (AMD EPYC).", "Of these, the runs added for the analysis of the shells (methods run: r²SCAN+rVV10) used 53 vCPU-minutes.", "Of these, the runs added for the analysis of the band edges (methods run: r²SCAN+rVV10) used 86 vCPU-minutes.", "A calculation may also rest on runs that weren't added for it."]}}